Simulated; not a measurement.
{"material": "amorphous Sb₁₉As₉Te₆₅Se₇", "nominal_atomic_percent": {"As": 9.0, "Sb": 19.0, "Se": 7.0, "Te": 65.0}, "how_its_cells_were_made": "A learned potential (a NEP) cooled 6 melts of about 100 atoms (starting temperature 1200 K) at 0.7 to 2.1 K/ps, under 0.3 GPa, and another, PET-MAD, annealed them. VASP, in r²SCAN+rVV10 without spin, then relaxed each glass's atoms and volume at 0 K. The melts were cooled under a load, which was chosen to bring six trial glasses near their measured densities. So fast a quench leaves more disorder than a real glass has, and the composition may really crystallise or unmix.", "cell": "Number 6 of 6. One cell's values scatter about the glass's.", "atoms_in_the_cell": {"As": 9, "Sb": 19, "Se": 7, "Te": 65}, "structure": {"method": "A learned potential's quench, last relaxed in r²SCAN+rVV10 by our DFT code.", "cubic_cell_side_angstrom": 15.11, "positions_angstrom": {"As": [[12.71, 13.01, 14.36], [3.63, 6.46, 3.76], [12.05, 2.09, 8.44], [12.38, 14.63, 1.19], [3.68, 10.53, 12.74], [0.88, 0.74, 7.53], [3.26, 6.2, 11.35], [11.86, 11.23, 0.7], [15.05, 0.62, 0.4]], "Sb": [[2.88, 1.65, 2.59], [14.64, 9.38, 6.08], [0.3, 10.08, 2.21], [4.6, 4.34, 14.04], [8.94, 1.85, 1.69], [5.72, 2.28, 10.11], [5.96, 6.17, 6.93], [0.97, 7.73, 10.97], [5.68, 13.97, 15.08], [0.56, 5.91, 1.79], [6.61, 13.08, 6.56], [12.33, 4.67, 10.99], [3.37, 14.77, 8.53], [10.03, 5.08, 14.52], [7.9, 12.95, 2.95], [8.07, 5.65, 3.34], [5.95, 11.11, 9.37], [13.69, 14.15, 8.85], [7.21, 9.55, 5.11]], "Se": [[2.24, 4.67, 12.89], [1.24, 10.71, 4.71], [7.82, 12.54, 0.41], [6.92, 1.23, 14.42], [10.3, 14.61, 2.44], [4.54, 11.56, 7.23], [6.38, 14.57, 8.64]], "Te": [[7.57, 7.65, 13.64], [11.92, 11.75, 9.11], [4.32, 8.19, 5.74], [9.76, 14.72, 6.12], [0.7, 12.4, 8.15], [12.31, 4.49, 2.96], [12.17, 10.86, 6.44], [9.32, 10.93, 12.87], [4.9, 7.2, 14.28], [12.43, 6.17, 5.3], [2.65, 0.7, 15.05], [14.4, 2.95, 14.5], [0.79, 13.92, 5.78], [1.14, 6.7, 7.95], [9.85, 7.64, 10.39], [14.29, 4.58, 7.76], [8.1, 3.31, 7.97], [1.86, 2.74, 6.15], [6.4, 8.2, 2.58], [5.21, 8.34, 9.65], [12.65, 14.22, 5.62], [2.32, 8.16, 1.54], [5.99, 4.75, 11.4], [7.49, 0.71, 11.98], [11.48, 1.96, 11.69], [9.03, 3.32, 11.91], [10.65, 4.33, 7.79], [12.29, 7.52, 9.05], [14.47, 14.72, 11.48], [10.58, 6.69, 1.88], [3.17, 1.42, 10.8], [3.06, 5.0, 8.97], [13.06, 1.8, 5.94], [1.16, 5.96, 4.57], [13.73, 9.69, 10.15], [6.37, 0.69, 2.8], [13.35, 9.24, 15.07], [1.68, 12.24, 0.97], [5.91, 13.27, 12.33], [9.73, 3.18, 4.19], [4.1, 11.13, 0.21], [5.46, 4.49, 4.57], [5.24, 11.73, 3.39], [0.03, 11.98, 12.08], [12.89, 5.95, 13.4], [13.22, 8.43, 3.78], [11.0, 13.05, 12.34], [0.1, 1.26, 2.98], [4.38, 1.67, 6.73], [11.56, 2.73, 0.35], [13.42, 12.53, 2.47], [8.32, 10.97, 7.87], [14.91, 3.67, 10.33], [7.5, 1.85, 5.57], [2.63, 9.35, 9.32], [2.79, 12.89, 11.94], [10.16, 0.28, 8.76], [7.42, 4.36, 0.83], [4.41, 14.18, 4.54], [10.9, 8.58, 12.8], [2.98, 4.38, 1.56], [8.52, 7.21, 6.2], [8.62, 8.95, 1.03], [9.53, 10.59, 3.63], [1.35, 9.42, 13.29]]}}, "density": {"method": "The volume that VASP's r²SCAN+rVV10 gave after the learned potential's quench.", "known_error": "It was about 4% under the measured density in 32 chalcogenide glasses and films.", "g_per_cm3": 5.7}, "thermal_conductivity": {"method": "Calculated by the harmonic theory of Allen and Feldman, in r²SCAN+rVV10 without spin, by our plane-wave PAW DFT code. That relaxed the cell's atoms again at its volume, to 0.003 eV/Å, and found its force constants by perturbation theory, at 300 eV and Γ. They were interpolated to 4×4×4 wavevectors. The long-ranged forces of the Born charges are left out in this cell, where the filled and empty levels at that k-point, which may be a defect's, lie within 0.5 eV, and the levels there are smeared by 0.05 eV. A mode's diffusivity sums its couplings to the others by the heat flux, and we gave that sum's delta function a Gaussian's standard deviation of 0.28 meV, which is four spacings of the lower half of the modes. The modes have Bose–Einstein statistics, and the structure is frozen at every temperature. Anharmonicity, the long free paths of sound waves, any electrons' heat and a film's interfaces are left out.", "known_error": "It usually reads low, and it failed its check on changes. For about 35 chalcogenide glasses and films at room temperature, it gave a median of about 0.75 of the measured value, and 0.6 to 1.15 for eight in ten. Most bulk selenides read about 0.7, as did Ge₂Sb₂Te₅, the best-measured film, while one laboratory's films and two Te-rich glasses mostly read high. It followed the changes among bulk Ge–Ga–Se glasses, but among like tellurides it did worse than assuming none. Other temperatures are unchecked, and many such glasses soften or crystallise below 600 K.", "cautions": ["Some of these results are doubtful; see the notes after them."], "at_300_k_w_per_m_k": 0.147, "along_x_y_and_z_at_300_k_w_per_m_k": [0.156, 0.15, 0.135], "by_temperature_w_per_m_k": {"100 K": 0.139, "150 K": 0.144, "200 K": 0.146, "250 K": 0.147, "300 K": 0.147, "400 K": 0.148, "500 K": 0.148, "600 K": 0.148}, "notes_on_the_results": {"cautions": ["In this cell, some interpolated modes away from Γ are imaginary, and are left out."]}}, "notes_on_the_results": {"remarks": ["1 of the 6 melts showed Bragg peaks at first, and ended amorphous only when cooled again, faster."]}, "run_times": ["r²SCAN+rVV10 relaxation, perturbation theory and Allen–Feldman sums in our DFT code (100 atoms): 3,580 s on 16 vCPUs (AMD EPYC)."]}